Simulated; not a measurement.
{"material": "amorphous In₁₉Sb₁₉Ge₁₃Se₄₉", "family": "selector and phase-change alloys", "design": {"base": "Se", "second": "Sb", "second_percent": 19, "third": "In", "third_percent": 19, "fourth": "Ge", "fourth_percent": 13}, "nominal_atomic_percent": {"Ge": 13.0, "In": 19.0, "Sb": 19.0, "Se": 49.0}, "method": "One cell of this glass, which learned potentials quenched from the melt and DFT then relaxed. One cell's values scatter about the glass's. The melts were cooled under a load, which was chosen to bring six trial glasses near their measured densities. So fast a quench leaves more disorder than a real glass has, and the composition may really crystallise or unmix. VASP then calculated the cells in r²SCAN+rVV10 at one k-point, without spin. A cell counts as relaxed if no force is over 0.15 eV/Å. A learned potential proposes how the ions follow a strain or a field, and directions in which it slides are pinned. That can leave one cell's modulus a fifth too high. The moduli are Voigt's averages, an upper bound. Neighbours are counted within 0.4 Å of the sum of their covalent radii but not across four-membered rings, and their means are over the atoms. The mean bond length averages each kind of bond's median. The formation energy is from the elements' crystals and molecules, whose runs had their own cutoff and k-meshes, with no correction. The electrons' responses are plain r²SCAN's. The spectrum is of independent electrons on a finer mesh, with the empty bands raised by HSE06's shift. Tauc's line is fitted where α is 100,000 to 400,000 per cm. The index is at 1550 nm, from that spectrum alone. The index leaves out the defects' absorption, below the Tauc gap or under 0.25 eV in r²SCAN. From that cut up to the foot of the range of Tauc's fit, or to 0.2 eV above the cut if that is higher, ε₂ is capped by a curve of Tauc's form, (1 − cut/E)², which is scaled to meet the spectrum there, so that ε₂ falls to zero with no step. That shape is a choice. The cut, and the share of ε₂ that the cap keeps, are the whole glass's. A nearly gapless cell's index can be a fifth from the others'.", "check_against_measurements": {"summary": "Against measurements on chalcogenide films and glasses, this method's mean error, and its root-mean-square error in a change, were: density 3% low and 4% (32 cases, and 1 with no value); Young's modulus 14% low and 20% (32 cases); index 7% high and 11% (18 cases); dielectric constant κ 4% high and 24% (8 cases, and 2 with no value); Tauc gap 22% low and 29% (27 cases). Over amorphous materials of all sorts, they were 1% high and 2% for 50 bond lengths, and 1% high and 13% for 53 coordination numbers. Between like materials the Tauc gap did no better than predicting no change. There were too few cases to judge dielectric constant κ. No formation energy or thermal conductivity was compared. The check didn't have the cap on the spectrum, so the errors with that are untested.", "properties": {"density": {"bar": "met", "least_change_taken_as_resolved": "10%"}, "Young's modulus": {"bar": "missed, with an error in a change of 20%, against a bar of 13% and 44% for predicting no change", "least_change_taken_as_resolved": "22%"}, "refractive index": {"bar": "missed, with an error in a change of 11%, against a bar of 3.5% and 22% for predicting no change", "least_change_taken_as_resolved": "13%"}, "mean bond length": {"bar": "missed, with an error in a change of 2.7% among films, against a bar of 2% and 22% for predicting no change", "least_change_taken_as_resolved": "4%"}, "mean coordination number": {"bar": "missed, with an error in a change of 13% (15% among films), against a bar of 10% and 69% for predicting no change", "least_change_taken_as_resolved": "17%"}}, "failed": {"Tauc gap, between like materials": "an error in a change of 29%, against a bar of 9% and 24% for predicting no change"}}, "atoms_in_the_cell": {"Ge": 13, "In": 19, "Sb": 19, "Se": 49}, "density_g_per_cm3": 5.308, "youngs_modulus_gpa": null, "mean_coordination": 3.14, "mean_bond_length_angstrom": 2.653, "formation_energy_ev_per_atom": -0.261, "refractive_index": 3.619, "tauc_gap_ev": 0.808, "bulk_modulus_gpa": null, "shear_modulus_gpa": null, "hse06_gap_between_levels_at_gamma_ev": 0.775, "failures": ["It gave no response to a field. Its ε∞ was very uneven or far too large, as a level in the gap can make it, and is left out."], "structure_from_the_learned_potential": {"cubic_cell_side_angstrom": 14.09, "positions_angstrom": {"Ge": [[8.318, 1.824, 11.869], [10.926, 11.841, 0.344], [5.491, 2.041, 3.23], [8.02, 4.352, 6.301], [4.621, 6.045, 3.305], [7.324, 6.608, 13.594], [1.535, 0.193, 12.244], [2.847, 0.752, 7.528], [9.174, 8.593, 7.771], [11.128, 3.195, 6.148], [12.671, 6.517, 2.423], [2.331, 10.82, 4.292], [4.64, 6.437, 10.593]], "In": [[12.386, 0.525, 2.667], [4.18, 12.461, 1.554], [2.871, 4.067, 10.641], [0.81, 9.826, 2.38], [7.44, 10.914, 12.927], [4.549, 8.671, 14.049], [11.605, 5.824, 6.409], [2.658, 3.857, 5.498], [5.051, 13.234, 5.406], [5.665, 4.418, 13.901], [11.265, 11.84, 8.013], [6.224, 1.637, 8.748], [5.66, 7.086, 7.124], [13.45, 9.139, 5.65], [11.274, 4.37, 12.921], [8.903, 1.343, 0.337], [8.614, 1.055, 5.381], [8.93, 4.877, 2.87], [8.292, 5.181, 10.112]], "Sb": [[3.977, 12.071, 11.434], [13.497, 5.847, 11.923], [1.339, 6.209, 0.164], [2.865, 0.899, 4.867], [0.846, 13.043, 4.38], [5.49, 0.229, 12.567], [10.554, 6.946, 3.95], [1.762, 10.702, 8.311], [11.394, 7.884, 11.542], [1.626, 1.474, 0.608], [13.416, 1.767, 8.851], [8.957, 11.375, 4.994], [10.645, 9.838, 2.084], [11.702, 0.574, 12.293], [13.263, 1.678, 5.916], [2.85, 3.936, 13.511], [0.558, 8.35, 9.534], [12.231, 8.222, 0.305], [8.849, 10.86, 9.225]], "Se": [[11.594, 0.009, 9.442], [13.734, 11.454, 6.971], [6.713, 12.752, 0.495], [1.444, 12.852, 1.868], [7.234, 13.452, 3.997], [10.77, 9.533, 6.213], [9.58, 6.003, 0.227], [0.462, 4.838, 9.787], [3.412, 1.384, 11.059], [6.852, 6.569, 3.169], [3.689, 6.365, 5.492], [9.814, 13.456, 1.792], [0.064, 4.075, 5.4], [4.633, 13.296, 8.011], [0.261, 9.58, 13.991], [7.731, 8.005, 5.958], [4.664, 11.08, 3.774], [13.785, 4.612, 1.581], [12.664, 9.796, 10.379], [9.245, 2.427, 7.56], [2.441, 9.351, 6.177], [7.261, 3.072, 1.597], [3.187, 7.599, 12.153], [6.503, 4.837, 8.206], [4.175, 0.918, 0.876], [5.914, 10.47, 10.922], [10.646, 13.252, 5.641], [4.164, 8.083, 8.911], [1.089, 13.968, 8.842], [7.29, 7.322, 11.266], [0.338, 7.496, 3.722], [3.718, 3.893, 2.847], [10.246, 6.608, 8.7], [7.517, 11.693, 7.161], [10.194, 2.672, 3.921], [9.923, 11.219, 12.364], [6.33, 2.661, 5.54], [3.243, 10.939, 13.726], [3.334, 3.078, 8.001], [3.353, 7.613, 2.038], [6.558, 3.467, 11.544], [7.786, 14.005, 10.594], [7.079, 8.855, 0.534], [12.957, 12.822, 13.598], [10.08, 3.28, 10.786], [13.855, 7.142, 7.307], [12.61, 10.876, 3.445], [11.329, 2.388, 0.48], [13.85, 1.962, 11.908]]}}, "structure_relaxed_by_dft": {"cubic_cell_side_angstrom": 14.28, "positions_angstrom": {"Ge": [[8.327, 1.903, 12.132], [11.015, 11.985, 0.365], [5.748, 2.132, 3.316], [8.273, 4.502, 6.507], [4.76, 6.193, 3.404], [7.625, 6.693, 13.885], [1.612, 0.23, 12.336], [2.823, 0.717, 7.52], [9.294, 8.825, 7.912], [11.372, 3.31, 6.28], [12.772, 6.729, 2.437], [2.404, 10.871, 4.352], [4.631, 6.278, 10.868]], "In": [[12.559, 0.39, 2.601], [4.186, 12.639, 1.517], [2.768, 4.232, 10.646], [0.861, 9.991, 2.318], [7.553, 11.033, 13.161], [4.675, 8.657, 14.175], [11.921, 5.978, 6.473], [2.742, 3.902, 5.475], [5.072, 13.462, 5.346], [5.479, 4.801, 0.176], [11.566, 11.963, 8.115], [6.127, 1.727, 8.944], [5.687, 7.158, 7.396], [13.52, 9.251, 5.556], [11.538, 4.48, 13.231], [8.925, 1.299, 0.394], [8.841, 1.157, 5.493], [9.096, 4.941, 2.964], [8.09, 5.142, 10.648]], "Sb": [[4.084, 12.097, 11.598], [13.551, 6.137, 11.966], [1.17, 6.09, 0.176], [2.817, 0.86, 4.851], [0.907, 13.126, 4.335], [5.499, 0.219, 12.712], [10.712, 7.08, 4.078], [1.828, 10.803, 8.336], [11.255, 8.076, 11.096], [1.644, 1.57, 0.463], [13.641, 1.717, 8.897], [9.055, 11.631, 5.116], [10.815, 9.92, 2.082], [11.846, 0.53, 12.53], [13.463, 1.722, 5.924], [2.683, 3.963, 13.593], [0.602, 8.41, 9.508], [12.289, 8.279, 0.241], [9.049, 11.167, 9.355]], "Se": [[11.772, 0.0, 9.449], [14.037, 11.54, 6.921], [6.717, 12.977, 0.421], [1.464, 12.821, 1.825], [7.389, 13.729, 4.129], [10.884, 9.79, 6.346], [9.86, 5.98, 0.516], [0.197, 4.838, 9.954], [3.425, 1.482, 11.102], [7.026, 6.643, 3.35], [3.795, 6.43, 5.598], [9.862, 13.553, 1.801], [0.111, 4.079, 5.263], [4.658, 13.493, 7.961], [0.169, 9.614, 14.151], [7.748, 8.174, 6.201], [4.726, 11.284, 3.769], [13.624, 4.688, 1.549], [12.832, 9.918, 10.095], [9.521, 2.517, 7.697], [2.753, 9.507, 6.299], [7.416, 3.118, 1.677], [3.138, 7.468, 12.445], [6.692, 4.895, 8.424], [4.181, 0.944, 0.909], [6.005, 10.448, 11.17], [10.819, 13.463, 5.67], [3.999, 7.923, 9.154], [1.131, 14.102, 8.903], [8.252, 7.485, 11.676], [0.363, 7.624, 3.67], [3.931, 3.983, 2.939], [10.429, 6.807, 8.766], [7.69, 11.994, 7.337], [10.442, 2.812, 4.03], [10.033, 11.471, 12.543], [6.609, 2.81, 5.614], [3.345, 10.985, 13.889], [3.254, 3.051, 7.962], [3.52, 7.75, 2.094], [6.495, 3.511, 12.014], [7.759, 14.248, 10.84], [7.197, 8.998, 0.6], [13.076, 13.004, 13.931], [10.065, 3.365, 11.11], [14.192, 7.267, 7.216], [12.774, 10.972, 3.421], [11.424, 2.29, 0.419], [13.963, 1.917, 12.062]]}}, "notes_on_the_results": {"why_null": "Values of youngs_modulus_gpa, bulk_modulus_gpa and shear_modulus_gpa that aren't known to be sound are left out."}, "run_times": ["melt and quench on a learned NEP in LAMMPS, and an anneal on PET-MAD-S 1.6, 6 runs (100 atoms): 884 to 1,449 s each on 4 vCPUs (AMD EPYC, Intel Xeon).", "r²SCAN+rVV10 relaxation in VASP, 6 runs (100 atoms): 611 to 1,559 s each on 16 vCPUs (AMD EPYC, Intel Xeon).", "r²SCAN response to a field in VASP, 3 runs (100 atoms): 3,006 to 5,455 s each on 16 vCPUs (AMD EPYC).", "r²SCAN+rVV10 force constants in VASP, 3 runs (100 atoms): 489 to 929 s each on 16 vCPUs (AMD EPYC, Intel Xeon).", "r²SCAN+rVV10 elastic constants in VASP, 6 runs (100 atoms): 692 to 1,238 s each on 16 vCPUs (AMD EPYC, Intel Xeon).", "HSE06 levels in VASP, 4 runs (100 atoms): 244 to 327 s each on 16 vCPUs (AMD EPYC, Intel Xeon).", "r²SCAN optical spectrum in VASP, 4 runs (100 atoms): 475 to 690 s each on 16 vCPUs (AMD EPYC, Intel Xeon).", "r²SCAN response to a field in VASP, with no result: 7,743 s on 16 vCPUs (AMD EPYC)."]}